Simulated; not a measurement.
{"formula": "Cr2OSe", "space_group": "P2_1/m", "property": "relaxed structure and formation energy", "method": {"name": "r²SCAN", "program": "dft", "known_error": "On compounds other than oxides and halides in our tests, it missed measured formation enthalpies by 0.06 eV per atom and volumes by 1.6% on average. Its competing phases and elements may have used any of our builds. Put on one zero, their energies agreed within 0.13 meV per atom in nine of ten, but about one magnetic run in fifty ended in another state."}, "notes": ["A learned potential took the relaxation's first steps, and DFT finished it. No distortion of lower symmetry was looked for, except any that an order of spins or orbitals brings, so the crystal may be unstable against one.", "The hull is built from a list of measured and predicted phases of these elements, in the same method. Most of those were relaxed by a learned potential and then loosely by DFT, which in a few left the potential's cell as it was.", "In our tests the cohesive energies of 22 transition metals missed by 0.4 eV per atom on average, and a compound carries its elements' errors in proportion.", "A label such as Cr1 counts that element's sites, in the structure's order.", "Our list of phases has no other structure of this formula, so none was compared.", "Its gap is called direct or indirect in the zone of the magnetic cell, which is twice as large as the crystal's primitive cell and folds its bands.", "r²SCAN can choose the wrong magnetic order, or give one to a crystal that really has none.", "r²SCAN puts the magnetic metals Cr, Fe and Co too low in energy beside many of their compounds, so this crystal's energy above the hull may be too high."], "caution": "Some of these results are doubtful; see the notes after them.", "values": {"formation_energy_eV_per_atom": -1.21, "energy_above_hull_meV_per_atom": 166, "cohesive_energy_eV_per_atom": 4.3, "band_gap_eV": 0.51, "gap_is_direct": false, "least_direct_gap_eV": 0.61, "density_g_per_cm3": 5.39, "volume_Å3_per_atom": 15.34, "magnetic_order": "antiferromagnetic", "kind_of_order_is_decided_in_this_method": true, "net_moment_μB_per_formula_unit": 0.0, "dimensions_of_bonding": 3, "is_polar": false, "nearest_neighbours_Å": {"Cr–O": 1.98, "Cr–Se": 2.56}, "neighbours": {"Cr1": "2 O at 1.98 Å (180° apart) and 4 Se (2 at 2.65 and 2 at 2.87 Å) [CrO₂Se₄ octahedron, angles 75 to 105°]", "Cr2": "2 O at 2.03 and 2.08 Å (109° apart) and 4 Se (1 at 2.56, 1 at 2.57 and 2 at 3.23 Å)", "O": "4 Cr (2 at 1.98, 1 at 2.03 and 1 at 2.08 Å)", "Se": "8 Cr (6 at 2.56 to 2.87 and 2 at 3.23 Å)"}, "shortest_distances_of_other_pairs_Å": {"Cr–Cr": 3.1}, "lowest_mixture_of_other_formulas": [{"formula": "Cr3Se4", "space_group": "C2/m", "share_of_atoms": 0.438, "formation_energy_eV_per_atom": -0.826, "structure_is_from": "the Materials Project"}, {"formula": "Cr2O3", "space_group": "R-3c", "share_of_atoms": 0.417, "formation_energy_eV_per_atom": -2.435, "structure_is_from": "the Materials Project"}, {"formula": "Cr", "share_of_atoms": 0.146}], "energy_above_that_mixture_meV_per_atom": 166}, "structure": {"cell": {"a": 3.355, "b": 6.203, "c": 6.087, "beta": 104.39}, "sites": [["Cr", "2a", 0, 0, 0], ["Cr", "2e", 0.3191, 0.25, 0.5908], ["O", "2e", 0.9178, 0.25, 0.7922], ["Se", "2e", 0.6737, 0.25, 0.2616]], "relaxed_in": "r²SCAN", "before_relaxation": {"source": "a calculated one from the Open Quantum Materials Database", "space_group": "Cmcm", "cell": {"a": 3.436, "b": 12.101, "c": 6.241}, "sites": [["Cr", "4a", 0, 0, 0], ["Cr", "4c", 0, 0.2933, 0.25], ["O", "4c", 0, 0.8938, 0.25], ["Se", "4c", 0, 0.6306, 0.25]]}}, "notes_on_the_results": {"notes": ["The crystal's relaxation began in space group Cmcm with 8 atoms in the primitive cell, and didn't keep that symmetry.", "Through its 2 O and 4 Se, Cr1 shares faces with 2 Cr, edges with 8 Cr, and corners with 12 Cr (Cr–Se–Cr 112 to 146°). Through its 2 O and 4 Se, Cr2 shares edges with 12 Cr, and corners with 10 Cr (Cr–Se–Cr 129 to 148°).", "The formation energy is relative to antiferromagnetic bcc Cr, O₂ molecules and trigonal Se.", "Without a U, the gap in r²SCAN of a compound with moments on an open d shell can be several times too narrow."]}, "run_times": {"relaxation_and_ground_state": ["The learned potential PET-OMat, first guess at the structure, which DFT may not use (8 atoms): 6 s on 4 vCPUs (Intel Xeon).", "r²SCAN single point, 4 runs (8 atoms, spin-polarised): from 12 s (80 k-points) to 23 s (400 k-points, light settings) on 4 vCPUs (AMD EPYC), summing to 73 s.", "r²SCAN single point, 11 runs (spin-polarised): from 9 s (8 atoms, 400 k-points, light settings) to 20 s (16 atoms, 200 k-points, light settings) on 16 vCPUs, summing to 2.5 min.", "r²SCAN relaxation, 3 runs (spin-polarised): from 14 s (8 atoms, 288 k-points, 6 steps) to 23 s (16 atoms, 80 k-points, 8 steps) on 16 vCPUs (AMD EPYC), summing to 52 s.", "r²SCAN single point with band energies, 3 runs (16 atoms, 150 k-points, spin-polarised): from 12 s (bands at 17 k-points) to 38 s (bands at 182 k-points) on 16 vCPUs, summing to 67 s.", "Together these used 76 vCPU-minutes."]}}